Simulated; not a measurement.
{"formula": "As2S3", "space_group": "Pnma", "property": "refractive index and optical absorption", "method": {"name": "r²SCAN+rVV10 by independent particles, moved to HSE06's gap, without excitons, local fields, phonons or spin–orbit coupling", "program": "dft", "known_error": "In our tests on 54 crystals with direct gaps over 1.2 eV, it missed the refractive index measured below the gap by 3% on average, while Abbe numbers were about a quarter too high, and absorption near the edge was often only half the measured."}, "notes": ["Local fields would lower the index and the absorption most for light polarised perpendicular to its chains.", "The onsets share the error of HSE06's gap. In our tests on 150 semiconductors to which it gave 1 to 4 eV, HSE06 missed the measured gap by 0.3 eV on average, and was up to about 1 eV too narrow in ionic ones.", "Coordinates of k are in the reciprocal axes of the conventional cell.", "The remaining notes are on the crystal's structure and ground state.", "The gap in r²SCAN+rVV10 is typically 20 to 30% too narrow, by our tests."], "caution": "Some of these results are doubtful; see the notes after them.", "values": {"refractive_index_at_long_wavelengths": 3.32, "electronic_permittivity": 11.0, "refractive_index_at_589_nm": 4.05, "refractive_index_at_589_nm_by_polarisation": {"along a": 3.28, "along b": 4.42, "along c": 4.35}, "birefringence_at_long_wavelengths": 0.718, "birefringence_at_589_nm": 1.146, "abbe_number": null, "onset_of_direct_absorption_at_1_per_μm_eV": 1.97, "onset_above_band_gap_eV": 0.18, "onset_of_direct_absorption_at_10_per_μm_eV": 2.48, "direct_absorption_at_589_nm_per_μm": 3.2, "efficiency_of_an_ideal_solar_cell_0.5_μm_thick_by_direct_absorption_percent": 20.9}, "measured": ["Measured on As2S3 (P21/c): electronic permittivity 7.5.", "Measured on As2S3 (phase not stated): electronic permittivity 7.5.", "Measured on As2S3 (amorphous): refractive index 2.4 (at 2000 nm).", "Measured on As2S3 (amorphous): refractive index 2.41 (infrared).", "Measured on As2S3 (amorphous): refractive index 2.46 (at 1150 nm, 298 K).", "Measured on As2S3 (amorphous): refractive index 2.41 (infrared glass).", "Measured on As2S3 (amorphous): refractive index 2.415.", "Measured on As2S3 (amorphous): refractive index 2.41 (at 5300 nm).", "Measured on As2S3 (orpiment, P21/c): size of the birefringence 0.62 (at 589 nm).", "Measured on As2S3 (orpiment, P21/c): size of the birefringence 0.6 (at 589 nm)."], "structure": {"cell": {"a": 11.213, "b": 3.536, "c": 11.1}, "sites": [["As", "4c", 0.0513, 0.25, 0.1741], ["As", "4c", 0.369, 0.25, 0.9596], ["S", "4c", 0.054, 0.25, 0.6182], ["S", "4c", 0.2023, 0.25, 0.3127], ["S", "4c", 0.3685, 0.25, 0.5617]], "relaxed_in": "r²SCAN+rVV10", "starting_structure": "a calculated one from the Open Quantum Materials Database"}, "ground_state": {"method": "r²SCAN+rVV10", "program": "dft", "energy_above_hull_meV_per_atom": 46, "magnetic_order": "none"}, "notes_on_the_results": {"notes": ["Every transition is moved up by 0.54 eV, which makes the least direct gap 1.91 eV, as in HSE06. The band gap in HSE06 is 1.79 eV, and without phonons nothing is absorbed between the two.", "The transition across r²SCAN+rVV10's least direct gap, at a point near k = (0.33, 0, 0.44), is weak: its Kane energy 2|p|²/m is 0.07 eV, as a mean over polarisations (0.10 along a, 0.00 along b and 0.12 along c). Several states lie at each end, and the Kane energy is summed over those at one end. The first transition at that point whose mean Kane energy is 1 eV or more lies 0.59 eV higher.", "Some polarisation reaches 1 per μm at 1.93 eV, and at 2.17 eV all of them do, a spread of 0.24 eV. By axis, it is first reached at 1.93 eV along a, 2.17 eV along b and 1.94 eV along c.", "Up to 9 eV, the mean ε₂, smoothed, has a peak of 24 at 4.2 eV.", "Light of 589 nm lies above the direct gap, so the index there is the real part of a complex one, which we haven't tested and which can change fast with the wavelength. The mean index rises by 0.5432 from 656 to 486 nm, for an Abbe number of 5.6, which doesn't count, since the crystal absorbs at or near those wavelengths.", "Sunlight (AM1.5G) offers 19.8 mA/cm² above the band gap of 1.79 eV, of which a film 500 nm thick on a mirror, with no reflection at its front, absorbs 15.3 by direct transitions. With only the radiative loss of a perfect absorber with that gap, a film's efficiency would be 20.9%.", "The remaining notes are on the crystal's structure and ground state.", "The crystal lies 46 meV per atom above another structure of this formula, a measured one (COD 9008211) in space group P2_1/c, whose strongest bonds, judged by their lengths, form layers."]}, "run_times": {"this_property": ["HSE06 single point with band energies (20 atoms, 32 k-points, bands at 3 k-points): 53 s on 32 vCPUs (AMD EPYC).", "r²SCAN+rVV10 single point with independent-particle optics, 2 runs (20 atoms, 40 k-points): 42 s (1 k-point for the optics, 29 empty bands) and 11 min (83 empty bands) on 4 vCPUs (AMD EPYC).", "Together these used 74 vCPU-minutes."]}}